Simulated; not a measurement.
{"formula": "Cs2ZnI4", "space_group": "Pnma", "property": "effective masses", "method": {"name": "r²SCAN+rVV10 without spin–orbit coupling or phonons, as the bare bands' conductivity masses, averaged over each edge's carriers at 300 K", "program": "The DFT code and BoltzTraP2 26.3.1", "known_error": "In our tests against HSE06 with spin–orbit coupling, r²SCAN's mean masses were 8% off for the electrons of 12 semiconductors and 13% off for the holes of nine, which were mostly too light."}, "notes": ["A carrier's mass is the harmonic mean over directions.", "The distance to the next band is the least at one k-point, among the states within 0.1 eV of the edge.", "Spin–orbit coupling on its heavy atoms can change the masses markedly.", "The remaining notes are on the crystal's structure and ground state.", "The gap of a halide in r²SCAN+rVV10 is typically 25 to 35% too narrow, by our tests.", "With spin–orbit coupling a gap in r²SCAN+rVV10 is usually too narrow, so it needn't be nearer the real one than the gap without."], "caution": "The crystal's structure or ground state is in some doubt; see the notes after the results.", "structure": {"cell": {"a": 10.803, "b": 8.212, "c": 14.241}, "sites": [["Cs", "4c", 0.0258, 0.25, 0.1633], ["Cs", "4c", 0.3684, 0.25, 0.8996], ["Zn", "4c", 0.263, 0.25, 0.578], ["I", "4c", 0.0023, 0.25, 0.8949], ["I", "4c", 0.1882, 0.25, 0.404], ["I", "8d", 0.1685, 0.5088, 0.6539]], "relaxed_in": "r²SCAN+rVV10", "starting_structure": "a calculated one from the Materials Project"}, "values": {"electron_mass_mₑ": 0.68, "electron_masses_by_direction_mₑ": {"along b": 0.37, "along c": 1.1, "along a": 1.1}, "electron_density_of_states_mass_mₑ": 0.74, "effective_density_of_conduction_states_at_300_K_per_cm3": 1.6e+19, "conduction_bottom_at": "Γ", "distance_to_the_next_conduction_band_eV": 0.0, "hole_mass_mₑ": 1.0, "hole_masses_by_direction_mₑ": {"along b": 0.39, "along c": 5.7, "along a": 6.4}, "hole_density_of_states_mass_mₑ": 2.0, "effective_density_of_valence_states_at_300_K_per_cm3": 7.3e+19, "valence_top_at": "Γ", "distance_to_the_next_valence_band_eV": 0.0}, "ground_state": {"method": "r²SCAN+rVV10", "program": "dft", "energy_above_hull_meV_per_atom": 0, "magnetic_order": "none"}, "notes_on_the_results": {"notes": ["The remaining notes are on the crystal's structure and ground state.", "The ground state's band edges weren't searched for again with spin–orbit coupling, so its gap with that may be too wide."]}, "run_times": {"this_property": ["r²SCAN+rVV10 single point with band energies, 5 runs (28 atoms, 12 k-points): from 22 s (bands at 16 k-points) to 3.0 min (bands at 320 k-points) on 16 vCPUs (AMD EPYC), summing to 8.9 min.", "BoltzTraP2, band interpolation and Boltzmann transport (28 atoms, 16 bands, 345 irreducible k-points): 3 s on 4 vCPUs (AMD EPYC).", "Together these used 2.4 vCPU-hours."]}}